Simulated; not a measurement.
{"formula": "CaTeO3", "space_group": "Pnma", "property": "Bader charges", "method": {"name": "r²SCAN, with Bader's analysis of the density", "program": "our DFT code", "known_error": "In our tests on over 100 crystals, our DFT code's and VASP's mean charges of an element differed by 0.01 e in the median, and by about 0.3 e at most, in perchlorates, where our DFT code's match a calculation with all the electrons."}, "notes": ["A Bader charge is not an oxidation state: in a salt it's usually smaller, and in an alloy it also counts how the atoms share the space.", "Our own script averages the atoms' charges, and gives any maximum of the density on a bond between two like atoms of a non-metal or metalloid to those atoms.", "The values leave out spin–orbit coupling.", "The remaining notes are on the crystal's structure and ground state.", "The gap in r²SCAN is typically 20 to 30% too narrow, by our tests."], "caution": "The crystal's structure or ground state is in some doubt; see the notes after the results.", "values": {"mean_charges_e": {"Ca": 1.63, "Te": 2.29, "O": -1.31}, "mean_basin_volumes_Å3": {"Ca": 12.0, "Te": 17.3, "O": 15.4}}, "structure": {"cell": {"a": 6.43, "b": 8.267, "c": 5.686}, "sites": [["Ca", "4a", 0, 0, 0], ["Te", "4c", 0.0006, 0.25, 0.4855], ["O", "4c", 0.0722, 0.25, 0.806], ["O", "8d", 0.1698, 0.0814, 0.3649]], "relaxed_in": "r²SCAN", "starting_structure": "a calculated one from the Alexandria database"}, "ground_state": {"method": "r²SCAN", "program": "our DFT code", "energy_above_hull_meV_per_atom": 31, "magnetic_order": "none"}, "notes_on_the_results": {"notes": ["The remaining notes are on the crystal's structure and ground state.", "The crystal lies 31 meV per atom above another structure of this formula, in space group P4_3."]}, "run_times": {"this_property": ["Our DFT code, r²SCAN single point with Bader charges (20 atoms, 144 k-points): 49 s on 4 vCPUs (Intel Xeon)."]}}